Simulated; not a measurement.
{"formula": "Ti2CuAl", "space_group": "P4/mmm", "property": "a calculation that gave no result", "of": {"calculation": "magnetocrystalline anisotropy", "settings": {"functional": "r2SCAN", "self-consistent": false}}, "method": {"name": "magnetocrystalline anisotropy, for the crystal as relaxed in r²SCAN", "program": "dft"}, "notes": ["The remaining notes are on the crystal's structure and ground state.", "r²SCAN can give a metal moments that are too large, or that the real one lacks, and can choose the wrong order."], "caution": "The crystal's structure or ground state is in some doubt; see the notes after the results.", "structure": {"cell": {"a": 2.799, "c": 7.734}, "sites": [["Ti", "2g", 0, 0, 0.2371], ["Cu", "1c", 0.5, 0.5, 0], ["Al", "1d", 0.5, 0.5, 0.5]], "relaxed_in": "r²SCAN", "starting_structure": "a calculated one from the Alexandria database"}, "ground_state": {"method": "r²SCAN", "program": "dft", "energy_above_hull_meV_per_atom": 50, "magnetic_order": "antiferromagnetic", "kind_of_order_is_decided_in_this_method": false}, "notes_on_the_results": {"notes": ["The anisotropy is not settled, since the spins' response to spin–orbit coupling could not be solved.", "The remaining notes are on the crystal's structure and ground state.", "The magnetic order is undecided, since the lowest states are too close to rank with confidence.", "In its magnetic order, a distortion strains the crystal by up to 0.6% and shifts atoms by up to 0.02 Å, which is averaged out in the structure that is given."]}, "run_times": {"this_calculation": ["r²SCAN single point with force-theorem magnetic anisotropy, stopped by an error (16 atoms, 234 k-points, spin-polarised): 61 s on 16 vCPUs (AMD EPYC)."]}}